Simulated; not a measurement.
{"formula": "Mo5Si3", "space_group": "I4/mcm", "property": "relaxed structure and ground state", "method": {"name": "AM05", "program": "VASP 6.6.1", "in_general": "The crystal is relaxed with density functional theory in VASP, a plane-wave PAW code, using AM05, a GGA functional, with spin. DFT starts from a learned potential's guess (PET-MAD or PET-OMat) where that lies near the starting structure, and from the starting structure too where the guess goes far. A few collinear magnetic orders are tried wherever a moment survives, and the relaxation keeps the starting symmetry unless such an order lowers it. All this is at 0 K, for perfectly ordered crystals, without zero-point energy, spin–orbit coupling, a Hubbard U or long-range dispersion forces. VASP gives the energies, forces and stresses, and our own optimiser moves the atoms and the cell, with the stress corrected for the finite cutoff."}, "values": {"volume_Å3_per_atom": 13.97, "density_g_per_cm3": 8.38, "formation_energy_eV_per_atom": -0.494, "band_gap_eV": 0.0, "magnetic_order": "none"}, "structure": {"cell": {"a": 9.593, "c": 4.859}, "sites": [["Mo", "4b", 0, 0.5, 0.25], ["Mo", "16k", 0.0766, 0.2242, 0], ["Si", "4a", 0, 0, 0.25], ["Si", "8h", 0.1676, 0.6676, 0]], "relaxed_in": "AM05", "starting_structure": "a measured one from the Crystallography Open Database", "before_relaxation": {"space_group": "I4/mcm", "cell": {"a": 9.62, "c": 4.9}, "sites": [["Mo", "4b", 0, 0.5, 0.25], ["Mo", "16k", 0.074, 0.223, 0], ["Si", "4a", 0, 0, 0.25], ["Si", "8h", 0.17, 0.67, 0]]}}, "measured": ["Measured at an unlisted temperature: a = 9.620 Å and c = 4.900 Å (Acta Chemica Scandinavica 9, 1107, 1955; COD 1537674). The relaxed volume is 1.4% smaller. In the measured cell, the relaxed fractional coordinates put every atom within 0.04 Å of its measured place."], "notes_on_the_results": {"notes": ["Relaxed Mo₅Si₃: space group I4/mcm, 16 atoms in the primitive cell, 13.97 Å³ per atom, 8.38 g/cm³", "Neighbours: Mo1 has 10 Mo (2 at 2.43 and 8 at 3.00 Å) and 4 Si at 2.58 Å. Mo2 has 6 Si at 2.51 to 2.78 Å and 9 Mo at 2.70 to 3.21 Å. Si1 has 2 Si at 2.43 Å and 8 Mo at 2.58 Å. Si2 has 10 Mo at 2.51 to 2.78 Å.", "Formation energy: −0.494 eV per atom, from bcc Mo (space group Im-3m) and Si (space group Fd-3m).", "Magnetism: no moments. No lower state came from starting with parallel spins.", "Band gap (AM05): none, so it is a metal. The density of states at the Fermi level, averaged over about 0.1 eV, is 0.53 per eV per atom."]}, "run_times": {"this_calculation": ["The learned potential PET-MAD, first guess at the structure, which DFT may not use (16 atoms): 11 s on 4 vCPUs (AMD EPYC).", "VASP, AM05 single point, 4 runs (16 atoms): from 34 s (24 k-points, spin-polarised, light settings) to 2.3 min (256 k-points) on 32 vCPUs, summing to 5.7 min.", "The learned potential PET-OMat, finite-difference Hessian to precondition DFT's relaxation, 2 runs (16 atoms): 9 to 10 s each on 4 vCPUs (AMD EPYC).", "VASP, AM05 relaxation, 2 runs (16 atoms): 1.9 min (81 k-points, 4 steps) and 5.7 min (256 k-points, 3 steps) on 32 vCPUs.", "VASP, AM05 single point with band energies (16 atoms, 192 k-points, bands at 82 k-points): 2.2 min on 32 vCPUs (Intel Xeon).", "Together these used 8.3 vCPU-hours."]}}